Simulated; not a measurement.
{"formula": "CaCu2", "space_group": "Imma", "property": "relaxed structure and formation energy", "method": {"name": "r²SCAN", "program": "dft", "known_error": "On alloys and other crystals with few anions or none in our tests, it missed measured formation enthalpies by 0.05 eV per atom and volumes by 1.5% on average. Its competing phases and elements may have used any of our builds. Put on one zero, their energies agreed within 0.13 meV per atom in nine of ten, but about one magnetic run in fifty ended in another state."}, "notes": ["A learned potential took the relaxation's first steps, and DFT finished it. No distortion of lower symmetry was looked for, except any that an order of spins or orbitals brings, so the crystal may be unstable against one.", "The hull is built from a list of measured and predicted phases of these elements, in the same method. Most of those were relaxed by a learned potential and then loosely by DFT, which in a few left the potential's cell as it was.", "In our tests the cohesive energies of 22 transition metals missed by 0.4 eV per atom on average, and a compound carries its elements' errors in proportion.", "The states at the Fermi level are averaged over about 0.1 eV.", "The formation energy is relative to fcc Ca and fcc Cu."], "structure": {"cell": {"a": 4.302, "b": 6.996, "c": 7.253}, "sites": [["Ca", "4e", 0, 0.25, 0.0507], ["Cu", "8h", 0, 0.0651, 0.6629]], "relaxed_in": "r²SCAN", "before_relaxation": {"source": "a calculated one from the Open Quantum Materials Database", "space_group": "Imma", "cell": {"a": 4.336, "b": 6.992, "c": 7.33}, "sites": [["Ca", "4e", 0, 0.25, 0.0493], ["Cu", "8h", 0, 0.0622, 0.6629]]}}, "values": {"formation_energy_eV_per_atom": -0.09, "energy_above_hull_meV_per_atom": 21, "cohesive_energy_eV_per_atom": 3.38, "band_gap_eV": 0.0, "states_at_fermi_level_per_eV_per_atom": 0.36, "unenhanced_sommerfeld_coefficient_mJ_per_K2_per_mol_of_atoms": 0.86, "density_g_per_cm3": 5.09, "volume_Å3_per_atom": 18.19, "magnetic_order": "none", "dimensions_of_bonding": 3, "is_polar": false, "nearest_neighbours_Å": {"Cu–Cu": 2.49, "Ca–Cu": 2.95}, "neighbours": {"Ca": "12 Cu at 2.95 to 3.19 Å and 4 Ca (2 at 3.57 and 2 at 3.60 Å)", "Cu": "4 Cu (2 at 2.49, 1 at 2.53 and 1 at 2.59 Å) and 6 Ca at 2.95 to 3.19 Å"}, "lowest_mixture_of_other_formulas": [{"formula": "CaCu5", "space_group": "P6/mmm", "share_of_atoms": 0.5, "formation_energy_eV_per_atom": -0.115, "structure_is_from": "the Materials Project"}, {"formula": "CaCu", "space_group": "P2_1/m", "share_of_atoms": 0.5, "formation_energy_eV_per_atom": -0.108, "structure_is_from": "the Materials Project"}], "energy_above_that_mixture_meV_per_atom": 21}, "notes_on_the_results": {"notes": ["Another structure of this formula, one built by analogy with a form of YbCu₂, in space group P6_3/mmc, lies 13 meV per atom above the crystal.", "The relaxed crystal is itself among the listed phases, one built by analogy with a form of EuCu₂.", "No lower state came from starting with parallel spins."]}, "run_times": {"relaxation_and_ground_state": ["The learned potential PET-MAD, first guess at the structure, which DFT may not use (6 atoms): 16 s on 4 vCPUs (AMD EPYC).", "r²SCAN single point, 5 runs (6 atoms): from 8 s (96 k-points, spin-polarised) to 15 s (320 k-points, spin-polarised, light settings) on 4 vCPUs (AMD EPYC), summing to 60 s.", "r²SCAN relaxation (6 atoms, 360 k-points, 5 steps): 16 s on 4 vCPUs (AMD EPYC).", "r²SCAN single point with band energies (6 atoms, 384 k-points, bands at 317 k-points): 12 s on 16 vCPUs (AMD EPYC).", "Together these used 9.3 vCPU-minutes."]}}